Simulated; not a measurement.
{"formula": "Ag2SiF6", "space_group": "C2/m", "property": "Seebeck coefficient against doping and temperature", "of": {"carriers": "holes"}, "method": {"name": "Boltzmann equation at a constant relaxation time, on HSE06's bands with spin–orbit coupling, as our own script fitted them to its levels and r²SCAN's", "program": "The DFT code and BoltzTraP2 26.3.1", "known_error": "In our only tests with gaps over 1 eV in r²SCAN, on three oxides and TiCoSb, whose gaps reach 2.2 eV, it fell short of all 14 measured coefficients, typically by a third."}, "notes": ["BoltzTraP2 interpolated the bands from 179 k-points that symmetry leaves distinct, and misses further points near the edges by about 1 meV.", "Each mass is that of one parabolic band with as many holes and the same conductivity or Seebeck coefficient.", "The values without an axis are for grains of all orientations side by side. In so low a symmetry the axes are the conductivity's principal ones, which are found anew at each doping and temperature.", "While one sign of carrier conducts, the coefficient depends on how the relaxation time changes with energy, and not on its length. The second set of values has scattering in proportion to the density of states, which in doped crystals missed measurements by more, nearly always falling short, and sometimes had the wrong sign.", "Doping only moves the Fermi level in the static crystal's bands, which is crude at 10²¹ per cm³. Phonon drag and polarons are left out, and whether the crystal can be so doped or so heated isn't calculated.", "The remaining notes are on the crystal's structure and ground state.", "r²SCAN puts Cu's and Ag's filled d levels too high, so such a compound's gap is typically 1 to 2 eV too narrow, and can close."], "caution": "Some of these results are doubtful; see the notes after them.", "values": {"net_doping_per_cm3": [1e+18, 1e+19, 1e+20, 1e+21], "seebeck_coefficient_microvolt_per_K": {"300 K": [825, 627, 429, 239], "600 K": [904, 705, 507, 310], "900 K": [940, 741, 543, 345]}, "seebeck_coefficient_with_scattering_by_density_of_states_microvolt_per_K": {"300 K": [730, 532, 335, 151], "600 K": [845, 647, 449, 254], "900 K": [902, 704, 506, 309]}, "seebeck_coefficient_by_axis_microvolt_per_K": {"best conducting": {"300 K": [824, 626, 428, 235], "600 K": [896, 698, 499, 302], "900 K": [934, 736, 537, 339]}, "second": {"300 K": [847, 649, 451, 262], "600 K": [925, 726, 528, 330], "900 K": [953, 755, 556, 358]}, "third": {"300 K": [790, 592, 395, 208], "600 K": [884, 686, 488, 291], "900 K": [926, 728, 530, 332]}}, "conductivity_over_relaxation_time_1e18_per_ohm_m_s": {"300 K": [0.0017, 0.017, 0.17, 1.6], "600 K": [0.00099, 0.0099, 0.098, 0.95], "900 K": [0.0007, 0.007, 0.07, 0.68]}, "conductivity_over_relaxation_time_by_axis_1e18_per_ohm_m_s": {"best conducting": {"300 K": [0.0031, 0.031, 0.31, 2.9], "600 K": [0.0017, 0.017, 0.17, 1.6], "900 K": [0.0012, 0.012, 0.12, 1.1]}, "second": {"300 K": [0.0013, 0.013, 0.13, 1.3], "600 K": [0.00091, 0.0091, 0.091, 0.89], "900 K": [0.0007, 0.007, 0.07, 0.69]}, "third": {"300 K": [0.00071, 0.0071, 0.07, 0.6], "600 K": [0.00033, 0.0033, 0.033, 0.31], "900 K": [0.00022, 0.0022, 0.022, 0.21]}}, "fermi_level_below_the_valence_band_top_eV": {"300 K": [-0.19, -0.13, -0.07, 0.0], "600 K": [-0.44, -0.32, -0.2, -0.08], "900 K": [-0.71, -0.54, -0.36, -0.18]}, "conductivity_mass_in_electron_masses": {"300 K": [16, 16, 16, 18], "600 K": [29, 29, 29, 30], "900 K": [40, 40, 40, 41]}, "seebeck_mass_in_electron_masses": {"300 K": [13, 13, 13, 13], "600 K": [12, 12, 12, 12], "900 K": [11, 11, 11, 10]}, "highest_power_factor_over_relaxation_time_1e10_W_per_m_K2_s": {"300 K": 9.0, "600 K": 9.1, "900 K": 8.1}, "doping_at_that_power_factor_per_cm3": {"300 K": 1e+21, "600 K": 1e+21, "900 K": 1e+21}, "seebeck_coefficient_at_that_power_factor_microvolt_per_K": {"300 K": 239, "600 K": 310, "900 K": 345}, "gap_of_these_bands_eV": 4.44}, "structure": {"cell": {"a": 9.437, "b": 5.348, "c": 5.894, "beta": 128.36}, "sites": [["Ag", "4i", 0.222, 0, 0.7162], ["Si", "2a", 0, 0, 0], ["F", "4i", 0.219, 0, 0.3042], ["F", "8j", 0.048, 0.2238, 0.8531]], "relaxed_in": "r²SCAN", "starting_structure": "a calculated one from the Alexandria database"}, "ground_state": {"method": "r²SCAN", "program": "dft", "energy_above_hull_meV_per_atom": 0, "magnetic_order": "none"}, "notes_on_the_results": {"notes": ["The holes are so heavy that they may hop rather than move in bands, which the calculation assumes.", "The bands are r²SCAN's, corrected by a fit to HSE06's own levels at 58 k-points. Near the edges the fit misses a point that is left out of it by about 2 meV, on average.", "The bands have a gap of 4.44 eV, against a gap of 2.87 eV in r²SCAN with spin–orbit coupling.", "Within 0.3 eV of their top, the valence bands have maxima at the zone-boundary point k = (1, 0, 0) (one valley), at the zone-boundary point k = (0.5, 0.5, 0) (2 valleys, 0.09 eV lower), at the zone-boundary point k = (1, 0, 0) (one valley, 0.16 eV lower), at the zone-boundary point k = (1, 0, 0) (one valley, 0.22 eV lower) and further off at other points. Here k is in the reciprocal axes of the conventional cell. Valleys with a barrier of under 15 meV between them count as one.", "The highest power factor is sought among the dopings of 10¹⁷ to 10²¹ per cm³ that give the coefficient the carriers' own sign, and leave the Fermi level within 0.5 eV of the gap. At 300, 600 and 900 K it is still rising at one of those limits.", "The remaining notes are on the crystal's structure and ground state.", "The crystal's relaxation began in space group P2_1/c with 18 atoms in the primitive cell, and ended within 0.03 Å of the higher symmetry of space group C2/m."]}, "run_times": {"this_property": ["r²SCAN+SOC single point with band energies, 4 runs (9 atoms, 75 k-points): from 7 s (bands at 10 k-points) to 20 s (bands at 82 k-points) on 16 vCPUs (Intel Xeon), summing to 53 s.", "Gaussian-process model of a hybrid's correction to the bands, 3 runs: 2 s each on 4 vCPUs (AMD EPYC), summing to 6 s.", "HSE06+SOC single point with band energies, 2 runs (9 atoms, 3×3×3 k-mesh, light settings): 22 s (bands at 20 k-points) and 66 s (bands at 28 k-points) on 16 vCPUs.", "BoltzTraP2, band interpolation and Boltzmann transport (9 atoms, 11 bands, 179 irreducible k-points): 9 s on 4 vCPUs (AMD EPYC).", "BoltzTraP2, band interpolation and search for valleys (9 atoms, 11 bands, 179 irreducible k-points): 4 s on 4 vCPUs (AMD EPYC).", "Together these used 39 vCPU-minutes."]}}